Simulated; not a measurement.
{"subject": "Diffusion of one W adatom on Cu(110) under 1.5% of biaxial compression", "series": ["Adatoms on Cu(110) under 1.5% of biaxial compression, in which the adatom changes", "W adatoms on Cu(110), under strain, in which the biaxial strain changes"], "substrate": "The cell has Cu₈₄ and one adatom, in 9.92 × 10.52 Å at 90°, and is 23.1 Å high. It was cut from the fcc crystal (a = 3.561 Å in r²SCAN+rVV10), with close-packed rows along x, and its lowest 36 atoms are held. The clean slab was relaxed in each semilocal method, also from one random shake, which found nothing lower by over 0.02 eV. No other reconstruction was tried, whatever the real face does.", "method": {"r²SCAN+rVV10": "Plane-wave PAW in the DFT code, with a cutoff of 450 eV (the middle of a smooth one), 3 × 3 k-points centred on Γ, Gaussian smearing of 0.15 eV extrapolated to zero, and a dipole correction. Spin is collinear, with a free moment. Each site and saddle is converged to 0.03 eV/Å on DFT's own forces, and each saddle's DFT curvature along its path is negative or nearly zero, unless a doubt says otherwise. Forces had an SCF tolerance of 1e-6 eV an atom, which is looser than the default. Each energy had the default, and the program's search for lower electronic states.", "PBEsol": "Converged in the same way at its own lattice constant (+0.1%), with a cutoff of 420 eV. Its points began at r²SCAN+rVV10's, and it had no search of its own for other sites or paths.", "RPBE": "Converged in the same way at its own lattice constant (+3.2%), with a cutoff of 420 eV. r²SCAN+rVV10's points didn't give its barriers, so it had a search of its own, from those paths.", "search": "The learned potential PET-MAD-S v1.6.0 and then PET-OMat-S v1.0.0, corrected to this case's 31 r²SCAN+rVV10 points, proposed the structures. From 6 unlike places it found 2 sites and traced 5 paths between sites, and 6 exchanges with one surface atom, of which DFT followed the lowest if it came within about 0.6 eV of the hops. Every energy here is DFT's, but which sites a saddle joins, and the stability of each point in other directions, rest on that corrected potential.", "left_out": "The energies have no zero-point or thermal part, and no spin–orbit coupling. The cell is neutral, and the surface has no defects but those named."}, "known_errors": ["No measurement on a strained, capped, alloyed or partly covered metal was compared. Against 87 measured barriers on flat faces, mostly of metals, r²SCAN+rVV10's median error is 26% (0.08 eV), more often too high than too low, which misses our mark of 20%. Between cases that share an adatom or a substrate and differ by over 0.1 eV, it has the right order in 169 of 186 pairs, with a mean error of 47% of the mean difference. The measurements have errors too, and those of different laboratories sometimes differ severalfold. On the 67 that all three have, the median errors are 25% in r²SCAN+rVV10, 26% in PBEsol and 19% in RPBE.", "Against 26 measured adsorption energies of metal atoms, nearly all on metals, r²SCAN+rVV10's median error is 26% (0.53 eV; always guessing the measured median gives 15%), and it binds too strongly in 21. That misses our mark of 10%.", "A harder search from other starts, begun on another potential, was made for 24 random cases of this sort. It changed none of 31 barriers by over 0.03 eV, and 2 more had a value in only one of the searches. Rearranged structures are only met by chance, and it met one over 0.1 eV below the usual search's lowest in 1 of those cases. In one its lowest site was 1.6 eV (20%) higher.", "In 15 random cases on flat metals, two more layers with a finer k-mesh and more vacuum changed barriers by a mean of 0.01 eV (2% of their mean size) and at most 0.03 eV, and adsorption energies by a mean of 0.04 eV (1% or less of their mean size) and at most 0.14 eV. In 1 case the larger cell gave no barrier. In one more the two cells' lowest sites were unlike structures, 2.8 eV apart.", "In 11 random cases on flat metals, a wider cell changed barriers by a mean of 0.01 eV (3% of their mean size) and at most 0.07 eV, and adsorption energies by a mean of 0.04 eV (1% of their mean size) and at most 0.11 eV. In one more the two cells' lowest sites were unlike structures, 1.1 eV apart."], "meanings": "An adsorption energy is from the clean slab and the free atom, and is negative where the atom binds. A barrier for hopping is the highest saddle on the lowest route that was found from the adatom's lowest site to a copy of it, less that site's energy. A structure counts as rearranged, and not as a site, if an atom of the slab has left its place, or if the adatom lies over 2 Å below where it would touch the slab from above (by covalent radii). In an exchange the adatom takes a surface atom's place, and that atom becomes the adatom. Its barrier also counts from the lowest site.", "doubts": ["Some of these results are doubtful; see the notes after them."], "energies_eV": {"barrier for hopping, in the easiest direction": {"r²SCAN+rVV10": 0.242, "PBEsol": 0.219, "RPBE": 0.27}, "barrier for hopping, in any other direction": {"r²SCAN+rVV10": 1.899, "PBEsol": 2.369, "RPBE": 1.864}, "barrier for exchange with a surface atom": {"r²SCAN+rVV10": 0.007, "PBEsol": 0.008, "RPBE": 0.02}, "adsorption energy": {"r²SCAN+rVV10": -4.214, "PBEsol": -4.997, "RPBE": -3.757}, "adsorption energy in the rearranged structure": {"r²SCAN+rVV10": -4.809}}, "agreement_between_methods": ["The barrier for hopping spans 0.051 eV among these 3 methods, or 21% of their mean size.", "The adsorption energy spans 1.240 eV among these 3 methods, or 29% of their mean size.", "Of the easiest hop and exchange, exchange is lower in r²SCAN+rVV10, PBEsol and RPBE.", "They agree on the sign of each energy that more than one of them gives."], "rates_per_second": {"about": "At 25, 100, 250 and 400 °C, for crossing one copy of that saddle from the site that its barrier counts from, by transition-state theory with no tunnelling or recrossing. Every method takes r²SCAN+rVV10's prefactors, which treat the adatom alone, on a held slab, as a quantum harmonic oscillator. The prefactors haven't been checked against measurements, and an error of 0.1 eV in a barrier changes a rate 49-fold at 25 °C and 5.6-fold at 400 °C.", "hopping, in the easiest direction": {"prefactor": "6.2e12, 6.1e12, 6.1e12, 6.1e12 (assumed to be that for hopping in any other direction, so these rates may be tenfold off or more)", "r²SCAN+rVV10": "5.0e8, 3.3e9, 2.8e10, 9.3e10", "PBEsol": "1.2e9, 6.7e9, 4.7e10, 1.4e11", "RPBE": "1.7e8, 1.4e9, 1.5e10, 5.8e10", "fastest_over_slowest": "7.3, 4.9, 3.1, 2.4"}, "hopping, in any other direction": {"prefactor": "6.2e12, 6.1e12, 6.1e12, 6.1e12 (from vibrations of 2.7, 3.4 and 3.7 THz at the site, and 1.8 and 3.1 THz across the saddle)", "r²SCAN+rVV10": "4.9e-20, 1.4e-13, 3.1e-6, 3.7e-2", "PBEsol": "5.6e-28, 6.2e-20, 9.2e-11, 1.1e-5", "RPBE": "1.9e-19, 4.1e-13, 6.7e-6, 6.7e-2", "fastest_over_slowest": "3.4e8, 6.6e6, 7.3e4, 6.0e3"}, "exchange with a surface atom": {"prefactor": "6.2e12, 6.1e12, 6.1e12, 6.1e12 (assumed to be that for hopping in any other direction, so these rates may be tenfold off or more)", "note": "The barrier is under 3 kT from 25 °C in r²SCAN+rVV10, PBEsol and RPBE. The motion is then no longer by separate hops, and the rate is only a scale.", "r²SCAN+rVV10": "4.7e12, 4.9e12, 5.2e12, 5.4e12", "PBEsol": "4.5e12, 4.8e12, 5.1e12, 5.3e12", "RPBE": "2.8e12, 3.3e12, 3.9e12, 4.3e12", "fastest_over_slowest": "1.7, 1.5, 1.3, 1.3"}}, "routes_in_r²SCAN+rVV10": {"barrier for hopping, in the easiest direction": "The route runs along the close-packed rows. On the corrected potential the route has 3 moves, of 1.1, 0.5 and 1.1 Å, and advances by (2.5, 0.0) Å.", "barrier for hopping, in any other direction": "The route runs across the close-packed rows. On the corrected potential the route has 1 move, of 3.5 Å, and advances by (0.0, 3.5) Å.", "barrier for exchange with a surface atom": "On the corrected potential the Cu atom that is pushed out ends 3.8 Å from where the adatom was, across the close-packed rows."}, "sites_and_saddles_in_r²SCAN+rVV10": {"lowest site": {"nearest_neighbours_A": "2 Cu at 2.43, 2 Cu at 2.53, 2 Cu at 2.82, 2 Cu at 2.83", "height_over_the_clean_slab's_outermost_atom_A": 0.71, "most_displaced_atom_of_the_slab": "Cu, by 1.01 Å, with its neighbours 2 Cu at 2.40, 2 Cu at 2.50, 1 W at 2.53 Å", "adatom's_Bader_charge_e": 0.41, "adatom's_Hirshfeld_moment_muB": 2.05, "cell's_moment_muB": 2.45, "change_in_the_work_function_eV": 0.08, "atoms_around_the_adatom_A": "W 0.00 0.00 0.00; Cu -1.23 -0.01 -2.10; Cu 1.23 -0.01 -2.10; Cu 0.00 -2.53 -0.09; Cu 0.00 2.53 -0.08; Cu -2.25 1.59 -0.61; Cu 2.25 1.59 -0.61; Cu -2.26 -1.60 -0.61; Cu 2.26 -1.60 -0.61; Cu 0.00 1.79 -3.20; Cu 0.00 -1.81 -3.20; Cu -3.69 -0.01 -1.87; Cu 3.69 -0.01 -1.87; Cu 1.26 3.50 -1.88; Cu -1.26 3.50 -1.88; Cu -1.26 -3.52 -1.87; Cu 1.26 -3.52 -1.87"}, "saddle of the hop in the easiest direction": {"energy_over_the_lowest_site_eV": 0.242, "place": "0.6 Å from a long bridge, in the trough", "nearest_neighbours_A": "2 Cu at 2.43, 1 Cu at 2.47, 1 Cu at 2.61, 1 Cu at 2.69, 1 Cu at 2.74", "height_over_the_clean_slab's_outermost_atom_A": 1.07, "most_displaced_atom_of_the_slab": "Cu, by 0.69 Å", "adatom's_Bader_charge_e": 0.31, "adatom's_Hirshfeld_moment_muB": 2.4, "cell's_moment_muB": 2.44, "change_in_the_work_function_eV": -0.06, "adatom's_rough_share_of_the_motion_along_the_path": 0.33, "atoms_around_the_adatom_A": "W 0.00 0.00 0.00; Cu 0.62 -2.10 -1.05; Cu 0.61 2.23 -0.76; Cu -0.68 -0.14 -2.37; Cu -1.81 1.58 -1.01; Cu 1.74 -0.09 -2.06; Cu -1.83 -1.79 -0.98; Cu 3.00 1.69 -0.99; Cu 3.04 -1.91 -1.02; Cu -3.16 -0.12 -2.22; Cu 0.57 1.64 -3.51; Cu 0.58 -1.90 -3.54; Cu -0.70 3.41 -2.32"}, "saddle of the hop in another direction": {"energy_over_the_lowest_site_eV": 1.899, "place": "a short bridge, on a row", "nearest_neighbours_A": "2 Cu at 2.46", "height_over_the_clean_slab's_outermost_atom_A": 2.1, "most_displaced_atom_of_the_slab": "Cu, by 0.04 Å", "adatom's_Bader_charge_e": 0.2, "adatom's_Hirshfeld_moment_muB": 4.32, "cell's_moment_muB": 4.77, "change_in_the_work_function_eV": -0.3, "adatom's_rough_share_of_the_motion_along_the_path": 0.98, "atoms_around_the_adatom_A": "W 0.00 0.00 0.00; Cu -1.28 0.00 -2.10; Cu 1.28 0.00 -2.10; Cu 0.00 -1.75 -3.26; Cu 0.00 1.76 -3.26; Cu -1.24 -3.50 -2.08; Cu 1.24 -3.50 -2.08; Cu -1.24 3.50 -2.08; Cu -3.72 0.00 -2.07; Cu 1.24 3.50 -2.08; Cu 3.72 0.00 -2.07"}, "saddle of the exchange": {"energy_over_the_lowest_site_eV": 0.007, "nearest_neighbours_A": "2 Cu at 2.44, 2 Cu at 2.52, 2 Cu at 2.73", "height_over_the_clean_slab's_outermost_atom_A": 0.73, "most_displaced_atom_of_the_slab": "Cu, by 1.17 Å, with its neighbours 2 Cu at 2.39, 1 W at 2.52, 2 Cu at 2.54, 1 Cu at 2.66 Å", "adatom's_Bader_charge_e": 0.4, "adatom's_Hirshfeld_moment_muB": 2.1, "cell's_moment_muB": 2.48, "change_in_the_work_function_eV": 0.07, "adatom's_rough_share_of_the_motion_along_the_path": 0.18, "atoms_around_the_adatom_A": "W 0.00 0.00 0.00; Cu 1.24 0.21 -2.09; Cu -1.24 0.21 -2.09; Cu 0.00 2.50 -0.26; Cu 0.00 -2.52 -0.04; Cu 2.22 -1.45 -0.64; Cu -2.22 -1.45 -0.64; Cu 2.33 1.79 -0.64; Cu -2.33 1.79 -0.64; Cu 0.00 -1.60 -3.20; Cu 0.00 1.99 -3.22; Cu 1.25 -3.34 -1.91; Cu -1.25 -3.34 -1.91; Cu 3.70 0.16 -1.89; Cu -3.70 0.16 -1.89"}, "end of the exchange": {"nearest_neighbours_A": "3 Cu at 2.52, 3 Cu at 2.54, 1 Cu at 2.56, 1 Cu at 2.60", "height_over_the_clean_slab's_outermost_atom_A": 0.13, "most_displaced_atom_of_the_slab": "Cu, by 2.58 Å, with its neighbours 1 Cu at 2.41, 1 Cu at 2.42, 1 Cu at 2.43, 1 Cu at 2.51, 1 W at 2.52 Å", "place": "in the place of the atom that it pushed out", "adatom's_Bader_charge_e": 0.49, "adatom's_Hirshfeld_moment_muB": 1.74, "cell's_moment_muB": 2.28, "change_in_the_work_function_eV": 0.04, "atoms_around_the_adatom_A": "W 0.00 0.00 0.00; Cu 2.52 0.01 -0.12; Cu -1.47 -1.75 1.06; Cu 1.25 -1.76 -1.31; Cu 1.25 1.78 -1.30; Cu -1.25 1.78 -1.31; Cu -2.54 0.09 -0.07; Cu -1.27 -1.77 -1.35; Cu -0.01 0.01 -2.60; Cu -0.03 -3.48 -0.06; Cu -0.01 3.49 -0.11; Cu 2.48 0.00 -2.61; Cu -2.50 0.01 -2.60"}, "other site 1": {"energy_over_the_lowest_site_eV": 0.182, "place": "0.3 Å from a hollow of the trough", "nearest_neighbours_A": "2 Cu at 2.47, 1 Cu at 2.48, 2 Cu at 2.57", "height_over_the_clean_slab's_outermost_atom_A": 1.21, "most_displaced_atom_of_the_slab": "Cu, by 0.19 Å", "adatom's_Bader_charge_e": 0.31, "adatom's_Hirshfeld_moment_muB": 2.61, "cell's_moment_muB": 2.63, "change_in_the_work_function_eV": -0.13, "atoms_around_the_adatom_A": "W 0.00 0.00 0.00; Cu 1.01 1.93 -1.16; Cu 1.01 -1.93 -1.16; Cu -0.25 0.00 -2.47; Cu -1.46 1.77 -1.15; Cu -1.46 -1.77 -1.15; Cu 2.18 0.00 -2.21; Cu -2.73 0.00 -2.33; Cu 3.47 -1.81 -1.17; Cu 3.47 1.81 -1.17; Cu 0.99 1.76 -3.68; Cu 0.99 -1.76 -3.68"}}, "in_the_other_searches": {"RPBE": {"lowest site": {"nearest_neighbours_A": "2 Cu at 2.48, 2 Cu at 2.58, 2 Cu at 2.84, 2 Cu at 2.85", "size_of_the_adatom's_moment_muB": 1.87}, "saddle of the easiest hop": {"place": "0.6 Å from a long bridge, in the trough", "nearest_neighbours_A": "1 Cu at 2.48, 1 Cu at 2.49, 1 Cu at 2.50, 1 Cu at 2.63, 1 Cu at 2.70, 1 Cu at 2.75", "size_of_the_adatom's_moment_muB": 2.15}}}, "clean_surface": {"work_function_eV": {"r²SCAN+rVV10": 4.38, "PBEsol": 4.43, "RPBE": 4.14}, "top_layer's_d_band_centre_from_the_Fermi_level_eV": {"r²SCAN+rVV10": {"Cu": -2.48}}}, "free_atom": {"moment_muB": {"r²SCAN+rVV10": 6.0, "PBEsol": 6.0, "RPBE": 6.0}, "note": "Each is that method's lowest state, while the real atom has 4 unpaired electrons (by ASE's table)."}, "notes_on_the_results": {"doubts": ["The search met a structure in which the atom has gone beneath the surface, or displaced or reacted with its atoms, and which is 0.59 eV lower in r²SCAN+rVV10 and 0.61 eV lower in RPBE. So any barriers are those of a metastable adatom. In r²SCAN+rVV10 that structure is the exchange's end.", "At the lowest site one of the slab's atoms has moved by 1.0 Å, so the adatom is partly embedded or the surface has buckled under it."]}, "run_times": ["r²SCAN+rVV10 relaxation of a bulk metal in the DFT code (1 atoms): 8 s on 8 vCPUs (AMD EPYC).", "r²SCAN+rVV10 relaxation of a clean slab (84 atoms): 403 s on 16 vCPUs (AMD EPYC).", "search for sites and paths on the learned potential PET-MAD-S v1.6.0 (85 atoms): 409 s on 8 vCPUs (AMD EPYC).", "r²SCAN+rVV10 single points that steer the search in the DFT code, 5 runs (85 atoms): 13 to 21 s each on one H100.", "search for sites and paths on the learned potential PET-OMat-S v1.0.0, corrected to the DFT points so far, 8 runs (85 atoms): 242 to 570 s each on 8 vCPUs (AMD EPYC, Intel Xeon).", "r²SCAN+rVV10 points that settle a minimum, and its search for lower states, in the DFT code, 3 runs (85 atoms): 36 to 38 s each on one H100.", "r²SCAN+rVV10 points that settle a saddle, and its search for lower states, in the DFT code, 5 runs (85 atoms): 44 to 52 s each on one H100.", "r²SCAN+rVV10 single point of a clean slab, with the search for lower states, in the DFT code (84 atoms): 498 s on 16 vCPUs (AMD EPYC).", "r²SCAN+rVV10 states of a free atom in the DFT code (1 atoms): 31 s on 8 vCPUs (AMD EPYC).", "r²SCAN+rVV10 single points for the adatom's vibrations in the DFT code, 2 runs (85 atoms): 36 to 41 s each on one H100.", "PBEsol relaxation of a bulk metal in the DFT code (1 atoms): 7 s on 8 vCPUs (AMD EPYC).", "PBEsol relaxation of a clean slab, 2 runs (84 atoms): 37 to 321 s each on 16 vCPUs (AMD EPYC).", "PBEsol single point of a clean slab, with the search for lower states, in the DFT code (84 atoms): 442 s on 16 vCPUs (Intel Xeon).", "PBEsol states of a free atom in the DFT code (1 atoms): 13 s on 8 vCPUs (AMD EPYC).", "PBEsol points that settle a minimum, and its search for lower states, in the DFT code, 2 runs (85 atoms): 27 to 49 s each on one H100.", "PBEsol points that settle a saddle, and its search for lower states, in the DFT code, 5 runs (85 atoms): 31 to 57 s each on one H100.", "RPBE relaxation of a bulk metal in the DFT code (1 atoms): 6 s on 8 vCPUs (AMD EPYC).", "RPBE relaxation of a clean slab, 2 runs (84 atoms): 31 to 713 s each on 16 vCPUs (AMD EPYC, Intel Xeon).", "RPBE single point of a clean slab, with the search for lower states, in the DFT code (84 atoms): 441 s on 16 vCPUs (Intel Xeon).", "RPBE states of a free atom in the DFT code (1 atoms): 13 s on 8 vCPUs (AMD EPYC).", "RPBE points that settle a minimum, and its search for lower states, in the DFT code, 4 runs (85 atoms): 32 to 55 s each on one H100.", "RPBE points that settle a saddle, and its search for lower states, in the DFT code, 5 runs (85 atoms): 42 to 87 s each on one H100.", "RPBE single points that steer the search in the DFT code (85 atoms): 14 s on one H100."]}